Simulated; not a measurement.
{"formula": "Cu2CdGeTeS3", "space_group": "Cm", "property": "point defect", "of": {"defect": "Li on Cd's site"}, "method": {"name": "r²SCAN supercell at one k-point, searched from several starting structures in PBEsol, corrected for its size, and set against HSE06's band edges", "program": "VASP 6.6.1, with our DFT code for the band edges and the permittivity, and pydefect 0.10.1 for the correction", "known_error": "Twenty-four acceptors' levels were 0.26 eV from measured ones on average, and mostly too deep; formation energies were 0.5 eV off for Schottky and Frenkel pairs, nearly all in halides, and a like calculation of neutral oxygen vacancies was 0.8 eV off."}, "notes": ["Charges from +1 to −1 were calculated, in a supercell of 48 atoms whose images lie 10.4 Å apart. There, at one mean-value k-point, away from Γ, VASP relaxed eight defect structures with PBEsol, and then, with r²SCAN, the best at each charge that the defect held. A relaxation stops, often at its first step in the second functional, once it is predicted to gain under 4 meV more in the first or 8 meV in the second, and that gain is counted. One that runs out of steps may have up to 50 meV left. The size correction (after Kumagai and Oba) uses a static permittivity of 11.2 to 11.7 by axis, from our DFT code's perturbation theory with r²SCAN. That functional gives this crystal a direct gap of only 0.50 eV, so the permittivity is a rough one, from a coarse k-mesh that avoids the points of high symmetry.", "Only the nearest neighbours are listed, so longer bonds may be left out.", "The remaining notes are on the crystal's structure and ground state.", "r²SCAN puts Cu's and Ag's filled d levels too high, so such a compound's gap is typically 0.6 to 1.1 eV too narrow, and can close."], "caution": "Some of these results are doubtful; see the notes after them.", "values": {"host_band_gap_eV": 1.2, "stable_charges": [0, -1], "transition_levels": [{"charges": "0/-1", "above_valence_band_eV": 0.05, "below_conduction_band_eV": 1.15, "kind": "shallow acceptor"}], "formation_energy_with_fermi_level_at_valence_band_top_eV": {"0": 0.78, "-1": 0.83}, "formation_energy_with_fermi_level_in_mid_gap_eV": 0.23, "growth_for_these_energies": {"favours_the_defect": "most", "chemical_potentials_from_elements_at_0_K_eV": {"Li": -2.23, "Cd": -1.0}, "in_equilibrium_with": ["the phases into which the crystal would decompose, in its place", "solid CdTe from the Materials Project", "solid GeTe from Alexandria", "solid Cu₅Ge₂S₇ (structure by analogy)", "solid Cu₂CdGeS₄ from the Materials Project", "solid Li₂CdGeS₄ from the Materials Project"]}}, "structure": {"cell": {"a": 8.033, "b": 7.992, "c": 6.672, "beta": 125.58}, "sites": [["Cu", "4b", 0, 0.2234, 0], ["Cd", "2a", 0.4881, 0, 0.4547], ["Ge", "2a", 0.9656, 0, 0.4669], ["Te", "2a", 0.3575, 0, 0.7596], ["S", "2a", 0.8784, 0, 0.7346], ["S", "4b", 0.3474, 0.2754, 0.2073]], "relaxed_in": "r²SCAN", "starting_structure": "a calculated one from the Open Quantum Materials Database"}, "ground_state": {"method": "r²SCAN", "program": "our DFT code", "energy_above_hull_meV_per_atom": 41, "magnetic_order": "none"}, "notes_on_the_results": {"notes": ["Aligned by the mean electrostatic potential, HSE06's valence-band top lies 0.57 eV below r²SCAN's, and its conduction-band bottom 0.12 eV above r²SCAN's, whose gap is 0.51 eV with the supercell's settings. These values leave out spin–orbit coupling, which hardly changes the ground state's gap. Unless it is said below, a deep level stays put while those edges move, so its depth changes by that edge's shift.", "The level (0/−1) is shallow: no deeper state of its hole was found by a search that began in PBEsol, and a hydrogen-like model with a calculated band mass of 0.5 free-electron masses binds it by roughly 0.052 eV.", "At a charge of −1, it has 3 S at 2.45 to 2.51 Å and 1 Te at 2.76 Å, where Cd had 3 S at 2.55 to 2.58 Å and 1 Te at 2.78 Å.", "These energies put the crystal 41 meV per atom above its competing phases of other formulas, so it is taken as level with them, which narrows the chemical potentials' range or fixes them.", "With the Fermi level less than 0.38 eV below the conduction-band bottom its energy is below zero, so it would form until it had pushed the Fermi level back."]}, "run_times": {"this_property": ["Our DFT code, r²SCAN single point (8 atoms, 60 k-points): 6 s on 4 vCPUs (AMD EPYC).", "Our DFT code, HSE06 single point with band energies (8 atoms, 80 k-points, bands at 1 k-point): 44 s on 16 vCPUs (AMD EPYC).", "Our DFT code, r²SCAN single point with band energies (8 atoms, 5×5×5 k-mesh, bands at 4 k-points): 11 s on 4 vCPUs (AMD EPYC).", "Our DFT code, r²SCAN DFPT permittivity and Born charges with their ground state (8 atoms, 48 k-points): 69 s on 16 vCPUs (AMD EPYC).", "Our DFT code, r²SCAN DFPT Γ-point phonons with their ground state (8 atoms, 48 k-points): 9.9 min on 16 vCPUs (AMD EPYC).", "pydefect, finite-size charge corrections, 7 runs: 1 to 3 s each on 4 vCPUs (AMD EPYC), summing to 10 s.", "Its runs, timed or not, include those on the perfect crystal, and any on an element, but not those behind its hull of competing phases."]}}